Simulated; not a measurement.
{"formula": "Cr9Ru4", "space_group": "R-3m", "property": "plasma frequency and Fermi velocity", "method": {"name": "r²SCAN", "program": "The DFT code and BoltzTraP2 26.3.1", "known_error": "In our tests on 28 metals, its plasma frequencies missed the measured ones by 13% in the median and were mostly too high, most of all in the magnets Fe and FeSn, at 1.7 and 2.6 times the measured."}, "notes": ["BoltzTraP2 interpolated the bands from 1456 irreducible k-points. The sums over the Fermi surface are at 300 K, without spin–orbit coupling. The plasma frequency is Drude's, unscreened. All electrons are taken to have one mean free path λ, which isn't calculated. Correlations that make electrons heavier are left out.", "These are the figures of the magnetic order that is given, and can change much with that order.", "The remaining notes are on the crystal's structure and ground state.", "r²SCAN puts the magnetic metals Cr, Fe and Co too low in energy beside many of their compounds, so one that has been made can seem unstable, most of all where that element is among its competing phases.", "r²SCAN can give a metal moments that are too large, or that the real one lacks, and can choose the wrong order.", "r²SCAN's large moments on Cr made several metals' volumes over 5% too large in our tests."], "values": {"plasma_frequency_eV": 2.66, "rms_fermi_velocity_1e5_m_per_s": 2.11, "resistivity_times_mean_free_path_1e-16_ohm_m2": 16.4, "lowest_plasma_frequency_eV": 1.42, "highest_plasma_frequency_eV": 3.1, "resistivity_times_mean_free_path_along_best_axis_1e-16_ohm_m2": 12.4, "resistivity_times_mean_free_path_along_worst_axis_1e-16_ohm_m2": 45.3}, "structure": {"cell": {"a": 4.643, "c": 26.125}, "sites": [["Cr", "3a", 0, 0, 0], ["Cr", "6c", 0, 0, 0.1678], ["Cr", "18h", 0.1655, 0.8345, 0.7426], ["Ru", "6c", 0, 0, 0.3472], ["Ru", "6c", 0, 0, 0.4542]], "relaxed_in": "r²SCAN", "starting_structure": "a calculated one from the Open Quantum Materials Database"}, "ground_state": {"method": "r²SCAN", "program": "dft", "energy_above_hull_meV_per_atom": 223, "magnetic_order": "antiferromagnetic"}, "notes_on_the_results": {"notes": ["The plasma frequency is 3.10 eV in the ab plane and 1.42 along c, with a root mean square of 2.66. On their own k-mesh, these sums have 0.76 states per eV and atom at the Fermi level.", "The resistivity times λ is 12.4 × 10⁻¹⁶ Ω m² in the ab plane and 45.3 along c, with a harmonic mean of 16.4."]}, "run_times": {"this_property": ["r²SCAN single point with band energies, 20 runs (26 atoms, 289 k-points, spin-polarised): from 49 s to 3.7 min (both of those: bands at 160 k-points) on 16 vCPUs, summing to 48 min.", "BoltzTraP2, band interpolation and Boltzmann transport, 5 runs (26 atoms, 34 bands): from 5 s (30 irreducible k-points) to 29 s (515 irreducible k-points) on 4 vCPUs, summing to 67 s.", "Together these used 13 vCPU-hours."]}}